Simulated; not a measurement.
{"formula": "Sc5GaSi2", "space_group": "I4/mcm", "property": "orbital make-up of the electronic states", "method": {"name": "r²SCAN, with Löwdin's projections of the states", "program": "our DFT code", "known_error": "In our tests on 61 crystals, our DFT code and VASP agreed within 0.05 eV on a centre and 1 point on a share nine times in ten, but another choice of orbitals often changes a share by 10 to 60% of itself, and typically moves a centre by 0.1 eV, or by 0.3 for an early metal's d and 0.7 for a metal's p."}, "notes": ["Our DFT code projects the states on free atoms' orbitals, made orthogonal by Löwdin's method, and our own script averages over energy, so counts and shares are approximate.", "A shell's centre is the mean energy of the middle 80% of its filled states, over all its element's atoms, and its marks are the means around their 10% and 90% points. Its count includes its share of the bonds, so a formally empty shell has one too.", "Energies are from the Fermi level, and states are counted down to −17 eV. A shell may have gaps between its marks, so its centre is a mean and needn't be a level. Weight in a distant band can pull a mark far out, and the centre too.", "Densities of states are of both spins, and are converged to about 5%, except beside narrow peaks and in dips. Those at the Fermi level are averaged over about 0.1 eV, so beside a steep edge they take in its tail.", "The rest of the states lies in shells that aren't named, such as most elements' outer s, or in no orbital, as between the atoms. Most metals' empty p shells aren't projected on, so their neighbours' counts and shares take in part of that weight.", "The d shell of Sc is wide enough to take in part of the neighbours' states, so its weight in the filled states and at the Fermi level can be too high."], "caution": "The crystal's structure or ground state is in some doubt; see the notes after the results.", "structure": {"cell": {"a": 7.091, "c": 12.735}, "sites": [["Sc", "4c", 0, 0, 0], ["Sc", "16l", 0.1685, 0.6685, 0.1437], ["Ga", "4a", 0, 0, 0.25], ["Si", "8h", 0.3727, 0.8727, 0]], "relaxed_in": "r²SCAN", "starting_structure": "a calculated one from the Alexandria database"}, "values": {"filled_shells": {"Sc 3d": {"electrons_per_atom": 1.8, "centre_eV": -1.62, "lower_mark_eV": -5.1, "upper_mark_eV": -0.3}, "Ga 4s": {"electrons_per_atom": 1.3, "centre_eV": -6.43, "lower_mark_eV": -7.1, "upper_mark_eV": -4.5}, "Ga 4p": {"electrons_per_atom": 3.0, "centre_eV": -1.74, "lower_mark_eV": -3.6, "upper_mark_eV": -0.8}, "Si 3p": {"electrons_per_atom": 3.3, "centre_eV": -2.81, "lower_mark_eV": -5.1, "upper_mark_eV": -1.2}}, "states_at_the_fermi_level_per_eV_per_atom": 0.57, "mean_states_per_eV_per_atom_in_ranges_from_the_fermi_level": {"−1.5 to 0 eV": 0.65, "−0.3 to 0 eV": 0.59, "0 to 0.3 eV": 1.16, "0 to 1.5 eV": 0.87}, "shares_at_the_fermi_level_percent": {"Sc 3d": 81, "Si 3p": 5, "Ga 4p": 3, "the rest": 11}, "states_at_the_fermi_level_per_eV_per_atom_of_its_element": {"Sc 3d": 0.74, "Ga 4s": 0.005, "Ga 4p": 0.14, "Si 3p": 0.11}}, "ground_state": {"method": "r²SCAN", "program": "our DFT code", "energy_above_hull_meV_per_atom": 29, "magnetic_order": "ferromagnetic", "kind_of_order_is_decided_in_this_method": false}, "notes_on_the_results": {"notes": ["Within 1.5 eV of the Fermi level the density of states, per eV and atom and averaged over about 0.1 eV, is highest (1.72) at +0.30 eV. It stays above half of that from +0.08 to +0.72 eV. Within 1.5 eV of the Fermi level it is lowest (0.29) at +1.30 eV.", "The remaining notes are on the crystal's structure and ground state.", "The magnetic order is undecided, since a rougher run with opposed spins, which are slight within the atomic spheres, ended near or below parallel spins and wasn't followed up. DFT often gives a metal weak moments that the real one lacks, so this one's may not be real."]}, "run_times": {"this_property": ["Our DFT code, r²SCAN single point with density of states (16 atoms, 6×6×6 k-mesh, 11×11×11 k-mesh for the density of states, spin-polarised): 79 s on 16 vCPUs (AMD EPYC)."]}}